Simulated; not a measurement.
{"material": "amorphous SiO₂/largely crystalline HfO₂ with an oxide layer of 50% Tm and 50% Zr", "family": "dipole layers between amorphous silica and largely crystalline hafnia", "design": {"dopant": "Tm", "codopant": "Zr", "share": 50}, "added_cations_1e14_per_cm2": {"Tm": 3.63, "Zr": 3.63}, "method": "Learned potentials made this structure. NEP89 quenched the two films, and PET-MAD relaxed them, and then, with every mass set to 25 u, melted the middle of the stack at 5000 K, held it at 3200 K for 4.5 ps, cooled it to 1400 K in 9 ps and then to 100 K, and relaxed it. r²SCAN in our DFT code at 500 eV (PAW, Γ point, dipole correction) then relaxed it for up to 12 steps, towards 0.12 eV/Å. Atoms tagged 0 stayed where the potentials put them, and those tagged 2 moved as one body. The undoped stacks' and crystalline oxides' values were calculated beforehand in our DFT code, with the same PAW files. A threshold shift is the vacuum step of a blank, which is the same stack with a layer of HfO₂, less this stack's. The learned potential is poor for open 4f shells, so it melted Lu in place of Tm, and only the DFT relaxation tells the two apart. There Tm is trivalent, with its 4f electrons held in the core, so their levels are left out of the gap.", "check_against_measurements": "This method missed its check: for six elements, differences between mean shifts were 0.32 V off, where 0.25 was allowed and predicting no change gives 0.44. That supports a large change's direction, and not its size. The other quantities are unchecked. No measured shift was compared for Tm. No measured shift was compared for Zr.", "limits": "There is no silicon channel, gate metal or fixed charge, and the layer was put at the interface by hand. The potentials have no explicit long-range electrostatics. PET-MAD's energies favour large dipoles more than r²SCAN's do, so it probably exaggerates differences between layers. The slab's free faces can set its gap. The melt's height is fixed by an assumed volume for each oxide, which the added thickness mostly repeats.", "note": "This is one small glass. Its step scatters from glass to glass by 0.6 to 1.2 V, depending on the layer, so only the mean of many is a prediction. A state's shares are as our DFT code divides it among the atoms, and another division would give other shares.", "caution": "Some of these results are doubtful; see the notes after them.", "zero_of_the_shifts": "The blank only adds HfO₂ to HfO₂, which should shift nothing, yet its vacuum step lies 0.26 ± 0.05 V from that of the stack with no layer, for an unknown cause. So the zero of these shifts is unsure by about that much, and those from the blank were mostly more negative than the measured ones. This layer's mean shift is negative from the blank and positive from the stack with no layer, so the calculation doesn't show which way it moves a threshold.", "threshold_shift_of_all_cells_V": {"mean": -0.135, "standard_error": 0.071, "cells": 128, "mean_from_the_stack_with_no_layer": 0.13}, "r2SCAN": {"vacuum_step_hafnia_less_silica_eV": -0.254, "slab_gap_eV": 3.993, "highest_filled_state_shares": {"O": 0.95, "Si": 0.0, "Hf": 0.04, "Tm": 0.0, "Zr": 0.01}, "lowest_empty_state_shares": {"O": 0.38, "Si": 0.02, "Hf": 0.11, "Tm": 0.05, "Zr": 0.44}, "threshold_shift_V": -1.449, "largest_force_left_eV_per_angstrom": 0.087, "dopants": {"Tm": {"effective_coordination_number": 5.0, "oxygen_bond_angstrom": 2.22, "share_of_its_oxygens_on_Si": 0.79, "share_of_its_oxygens_on_Hf": 0.21}, "Zr": {"effective_coordination_number": 4.92, "oxygen_bond_angstrom": 2.075, "share_of_its_oxygens_on_Si": 0.11, "share_of_its_oxygens_on_Hf": 0.68}}, "Si_O_Si_bridges": 40, "oxygens_on_one_Si": 16, "O_O_bonds": 0}, "structure_from_the_learned_potentials": {"cell_angstrom": [10.5, 10.5, 29.0], "elements": "O O O O O Si Si Si Si O Si Si O O O O O O O O Si Si O O Si Si O O O O Si O O Si Si O O Si O O Si Si Si Si O Si O O O O O O Si Si O O O Si O O O O O Si O O O O O Si O O Hf O Hf Hf Hf Hf O O O O O O O O O O O Hf O O O O O O O O O O O O O O Hf Hf Hf O O O O O Hf Hf Hf O O O O O Hf Hf Hf Hf Hf Hf O Hf O Hf Hf O O O O O Hf Hf O O Hf O O O O O O Tm Zr Tm O Tm Zr O O O O Zr O O O O Zr Tm O O", "tags": "0110100111100100111001010110001111000011111110111000011100000000001110012211112111212112212221211212122112122121212112121221222211221111212221121111111111111111111111", "positions_angstrom": [[1.5, 6.109, 8.562], [1.698, 4.008, 10.81], [8.872, 0.515, 9.761], [9.453, 1.032, 5.235], [2.216, 1.574, 15.095], [4.208, 8.184, 6.24], [9.647, 2.476, 6.03], [9.125, 5.971, 11.192], [1.195, 1.593, 13.819], [3.749, 9.603, 10.511], [7.215, 4.112, 9.54], [3.072, 6.487, 8.428], [7.533, 4.379, 7.931], [10.056, 5.291, 12.345], [8.498, 3.562, 5.616], [2.8, 2.696, 7.554], [2.189, 1.535, 9.83], [1.793, 5.531, 17.972], [2.238, 6.657, 13.571], [9.347, 2.106, 7.593], [7.524, 4.675, 6.344], [2.414, 2.615, 11.047], [7.769, 8.031, 7.673], [3.914, 5.172, 12.36], [6.704, 9.218, 7.703], [0.428, 7.286, 8.829], [8.083, 6.985, 11.876], [3.265, 4.152, 5.469], [8.193, 6.123, 5.96], [9.105, 8.671, 5.433], [2.576, 8.497, 10.328], [6.27, 0.958, 14.166], [7.255, 2.521, 9.728], [4.934, 4.054, 11.659], [9.963, 10.041, 5.746], [0.976, 9.902, 5.227], [5.645, 8.907, 6.518], [2.952, 1.328, 8.418], [5.774, 3.454, 12.912], [9.987, 7.882, 13.441], [8.382, 7.706, 13.342], [3.853, 6.298, 13.652], [7.64, 1.226, 10.63], [6.146, 2.64, 14.262], [10.206, 6.786, 10.218], [2.338, 2.895, 5.997], [5.15, 2.715, 15.54], [3.289, 6.993, 10.006], [4.93, 7.4, 13.257], [3.351, 7.867, 7.593], [0.69, 3.065, 5.865], [9.98, 10.101, 7.368], [4.397, 5.188, 6.108], [5.068, 10.251, 9.782], [5.842, 9.041, 9.056], [7.694, 2.988, 14.608], [5.934, 4.643, 5.904], [2.359, 10.478, 5.842], [3.961, 5.355, 7.676], [3.424, 9.337, 5.42], [2.252, 0.192, 7.474], [2.692, 1.472, 5.247], [4.458, 0.77, 8.682], [8.807, 7.499, 6.566], [10.143, 7.243, 7.43], [4.354, 6.725, 5.493], [1.33, 8.597, 9.233], [8.43, 4.875, 10.268], [5.87, 4.592, 10.406], [9.003, 0.622, 8.15], [7.481, 0.161, 7.72], [4.037, 2.858, 11.061], [4.031, 5.02, 23.345], [5.181, 3.27, 23.769], [5.47, 7.972, 19.103], [3.308, 2.418, 16.675], [1.268, 8.698, 13.67], [8.815, 7.891, 19.73], [10.43, 3.279, 23.773], [1.662, 6.755, 20.216], [4.271, 0.481, 16.532], [3.818, 4.175, 17.564], [2.738, 3.277, 23.72], [8.47, 0.372, 16.14], [5.501, 5.021, 21.956], [2.685, 8.041, 17.421], [6.377, 1.545, 18.156], [5.5, 8.522, 21.953], [10.427, 10.278, 23.768], [2.71, 9.692, 16.281], [7.985, 10.277, 23.719], [8.027, 8.526, 21.762], [5.502, 1.524, 21.95], [4.14, 6.407, 19.225], [2.736, 10.274, 23.716], [5.302, 7.37, 17.208], [8.97, 3.406, 18.871], [2.78, 1.529, 21.761], [0.822, 9.124, 15.617], [2.778, 8.528, 21.756], [1.248, 2.82, 17.409], [5.178, 10.273, 23.766], [5.175, 6.771, 23.768], [4.241, 3.42, 20.166], [3.641, 6.145, 17.082], [1.366, 10.279, 22.243], [4.901, 1.659, 19.764], [8.029, 5.025, 21.764], [10.426, 6.775, 23.769], [8.189, 1.54, 12.063], [7.984, 6.779, 23.719], [9.341, 6.036, 19.297], [6.619, 3.273, 22.244], [7.991, 1.577, 19.523], [1.369, 3.279, 22.245], [10.432, 8.631, 18.885], [1.354, 3.376, 20.02], [8.03, 1.528, 21.762], [6.606, 0.148, 20.19], [7.988, 3.276, 23.72], [2.898, 4.813, 19.693], [4.028, 8.522, 23.342], [9.279, 8.526, 23.347], [7.643, 4.905, 19.365], [6.615, 6.773, 22.244], [9.282, 5.025, 23.348], [2.734, 6.778, 23.712], [4.034, 1.523, 23.344], [3.191, 9.297, 14.359], [1.184, 1.498, 19.057], [6.617, 10.274, 22.243], [0.25, 8.528, 21.957], [6.728, 3.134, 20.142], [7.246, 5.571, 17.564], [6.242, 9.184, 15.738], [4.036, 5.751, 15.16], [9.282, 1.528, 23.348], [2.162, 8.524, 19.458], [0.252, 1.532, 21.957], [2.78, 5.023, 21.759], [1.364, 6.777, 22.24], [7.421, 8.548, 18.478], [1.524, 10.315, 20.182], [0.25, 5.027, 21.955], [9.988, 4.864, 16.118], [6.185, 0.393, 10.771], [9.075, 8.017, 16.586], [5.47, 9.307, 13.776], [7.314, 7.262, 16.42], [1.602, 5.868, 11.644], [1.813, 8.295, 11.703], [8.739, 0.827, 13.907], [6.347, 0.601, 16.312], [4.084, 9.323, 19.383], [2.026, 1.975, 12.479], [6.831, 6.738, 20.166], [0.477, 0.135, 13.488], [0.092, 4.488, 17.867], [9.684, 0.782, 18.821], [7.666, 9.159, 13.384], [7.849, 6.62, 14.48], [10.364, 2.509, 14.061], [9.962, 9.709, 17.106], [9.275, 4.369, 14.283], [3.271, 1.597, 18.585], [1.389, 0.072, 17.542]]}, "structure_after_r2SCAN": {"cell_angstrom": [10.5, 10.5, 29.0], "elements": "O O O O O Si Si Si Si O Si Si O O O O O O O O Si Si O O Si Si O O O O Si O O Si Si O O Si O O Si Si Si Si O Si O O O O O O Si Si O O O Si O O O O O Si O O O O O Si O O Hf O Hf Hf Hf Hf O O O O O O O O O O O Hf O O O O O O O O O O O O O O Hf Hf Hf O O O O O Hf Hf Hf O O O O O Hf Hf Hf Hf Hf Hf O Hf O Hf Hf O O O O O Hf Hf O O Hf O O O O O O Tm Zr Tm O Tm Zr O O O O Zr O O O O Zr Tm O O", "tags": "0110100111100100111001010110001111000011111110111000011100000000001110012211112111212112212221211212122112122121212112121221222211221111212221121111111111111111111111", "positions_angstrom": [[1.5, 6.109, 8.562], [1.871, 4.1, 10.708], [8.899, 0.478, 9.751], [9.453, 1.032, 5.235], [2.498, 1.651, 15.01], [4.208, 8.184, 6.24], [9.647, 2.476, 6.03], [9.247, 5.929, 11.169], [1.426, 1.648, 13.796], [3.782, 9.617, 10.497], [7.301, 4.103, 9.54], [3.072, 6.487, 8.428], [7.533, 4.379, 7.931], [10.213, 5.252, 12.29], [8.498, 3.562, 5.616], [2.8, 2.696, 7.554], [2.209, 1.557, 9.829], [2.19, 5.444, 17.917], [2.496, 6.705, 13.54], [9.347, 2.106, 7.593], [7.524, 4.675, 6.344], [2.528, 2.686, 10.981], [7.769, 8.031, 7.673], [4.073, 5.147, 12.332], [6.704, 9.218, 7.703], [0.45, 7.303, 8.818], [8.238, 6.949, 11.882], [3.265, 4.152, 5.469], [8.193, 6.123, 5.96], [9.105, 8.671, 5.433], [2.617, 8.516, 10.283], [6.55, 0.932, 14.13], [7.317, 2.511, 9.723], [5.064, 4.023, 11.621], [9.963, 10.041, 5.746], [0.976, 9.902, 5.227], [5.645, 8.907, 6.518], [2.952, 1.328, 8.418], [5.916, 3.362, 12.832], [10.271, 7.834, 13.377], [8.664, 7.681, 13.311], [4.091, 6.275, 13.612], [7.699, 1.219, 10.633], [6.378, 2.61, 14.196], [10.257, 6.816, 10.206], [2.338, 2.895, 5.997], [5.422, 2.699, 15.49], [3.332, 7.005, 9.983], [5.203, 7.348, 13.235], [3.351, 7.867, 7.593], [0.69, 3.065, 5.865], [9.98, 10.101, 7.368], [4.397, 5.188, 6.108], [5.099, 10.273, 9.785], [5.855, 9.05, 9.06], [7.918, 3.003, 14.506], [5.934, 4.643, 5.904], [2.359, 10.478, 5.842], [3.961, 5.355, 7.676], [3.424, 9.337, 5.42], [2.252, 0.192, 7.474], [2.692, 1.472, 5.247], [4.458, 0.77, 8.682], [8.807, 7.499, 6.566], [10.143, 7.243, 7.43], [4.354, 6.725, 5.493], [1.369, 8.612, 9.192], [8.552, 4.832, 10.241], [5.985, 4.622, 10.393], [9.003, 0.622, 8.15], [7.481, 0.161, 7.72], [4.159, 2.867, 10.954], [4.477, 4.933, 23.276], [5.627, 3.182, 23.701], [5.859, 7.877, 19.062], [3.613, 2.366, 16.636], [1.526, 8.733, 13.653], [9.217, 7.801, 19.668], [10.877, 3.192, 23.705], [2.06, 6.676, 20.14], [4.571, 0.44, 16.45], [4.2, 4.098, 17.537], [3.185, 3.19, 23.652], [8.775, 0.383, 16.086], [5.948, 4.933, 21.887], [3.036, 7.933, 17.345], [6.714, 1.471, 18.109], [5.946, 8.435, 21.884], [10.874, 10.191, 23.7], [3.066, 9.598, 16.245], [8.432, 10.189, 23.65], [8.474, 8.439, 21.693], [5.948, 1.436, 21.882], [4.549, 6.318, 19.182], [3.182, 10.187, 23.647], [5.667, 7.296, 17.157], [9.359, 3.331, 18.77], [3.226, 1.442, 21.692], [1.16, 9.094, 15.589], [3.224, 8.44, 21.688], [1.613, 2.75, 17.387], [5.624, 10.186, 23.697], [5.622, 6.684, 23.7], [4.66, 3.34, 20.125], [4.015, 6.059, 17.032], [1.812, 10.192, 22.174], [5.274, 1.581, 19.725], [8.475, 4.938, 21.695], [10.873, 6.688, 23.701], [8.302, 1.529, 12.039], [8.43, 6.692, 23.65], [9.753, 5.954, 19.218], [7.066, 3.186, 22.175], [8.368, 1.507, 19.451], [1.816, 3.192, 22.176], [10.801, 8.564, 18.787], [1.766, 3.294, 19.977], [8.477, 1.441, 21.694], [7.032, 0.051, 20.121], [8.434, 3.189, 23.652], [3.315, 4.724, 19.626], [4.475, 8.435, 23.273], [9.725, 8.438, 23.278], [8.052, 4.828, 19.283], [7.062, 6.685, 22.176], [9.728, 4.938, 23.279], [3.181, 6.69, 23.643], [4.48, 1.435, 23.276], [3.48, 9.282, 14.287], [1.586, 1.421, 19.035], [7.063, 10.187, 22.175], [0.696, 8.44, 21.888], [7.154, 3.068, 20.075], [7.648, 5.532, 17.497], [6.548, 9.151, 15.684], [4.273, 5.668, 15.092], [9.729, 1.441, 23.279], [2.531, 8.436, 19.378], [0.698, 1.444, 21.889], [3.226, 4.935, 21.69], [1.811, 6.689, 22.172], [7.811, 8.448, 18.42], [1.921, 10.222, 20.115], [0.696, 4.94, 21.886], [10.358, 4.859, 16.079], [6.232, 0.399, 10.774], [9.41, 8.064, 16.46], [5.754, 9.286, 13.713], [7.666, 7.248, 16.389], [1.743, 5.916, 11.664], [1.878, 8.296, 11.657], [8.993, 0.848, 13.868], [6.648, 0.561, 16.268], [4.46, 9.222, 19.274], [2.172, 2.09, 12.43], [7.262, 6.648, 20.099], [0.738, 0.166, 13.48], [0.473, 4.429, 17.817], [10.069, 0.713, 18.766], [7.966, 9.14, 13.353], [8.176, 6.577, 14.454], [10.573, 2.526, 14.045], [10.301, 9.716, 17.06], [9.487, 4.419, 14.291], [3.65, 1.524, 18.554], [1.779, 0.029, 17.482]]}, "notes_on_the_results": {"known_limit": "Where our DFT code holds a lanthanide's 4f shell in the core, it uses pslibrary's PAW files with an added f projector. That projector was set by agreement with VASP, so a repeat in VASP isn't wholly independent. "}, "run_times": ["melt and quench of 2 cells with the learned potential PET-MAD, 64 runs (166 atoms): 2,627 to 6,850 s each on 4 vCPUs (AMD EPYC, Intel Xeon).", "r²SCAN relaxation in our DFT code, 128 runs (166 atoms): 137 to 1,995 s each on 16 vCPUs (AMD EPYC, Intel Xeon).", "HSE06 single point in our DFT code, 4 runs (166 atoms): 693 to 1,357 s each on 16 vCPUs (AMD EPYC, Intel Xeon)."]}